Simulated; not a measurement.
{"formula": "K5PtAuO2", "space_group": "P4/mmm", "property": "band gap", "method": {"name": "HSE06, without phonons or spin–orbit coupling, but for the values that name the coupling", "program": "dft", "known_error": "We have no test on such crystals, and in our tests on nine compounds of Pd, Pt or Ir without moments, none an oxide, fluoride or chloride, HSE06 missed the measured gap by 0.3 eV on average, either way."}, "notes": ["The change that spin–orbit coupling makes to the gap is from HSE06 made self-consistent with it."], "values": {"band_gap_eV": 0.75, "gap_type": "indirect", "valence_top_at": "R", "conduction_bottom_at": "X", "least_direct_gap_eV": 0.81, "least_direct_gap_at": "R", "band_gap_with_spin_orbit_eV": 0.51, "least_direct_gap_with_spin_orbit_eV": 0.54}, "structure": {"cell": {"a": 5.235, "c": 9.071}, "sites": [["K", "1a", 0, 0, 0], ["K", "4i", 0, 0.5, 0.2891], ["Pt", "1b", 0, 0, 0.5], ["Au", "1c", 0.5, 0.5, 0], ["O", "2g", 0, 0, 0.275]], "relaxed_in": "r²SCAN+rVV10", "starting_structure": "a calculated one from the Alexandria database"}, "ground_state": {"method": "r²SCAN+rVV10", "program": "dft", "energy_above_hull_meV_per_atom": 86, "band_gap_eV": 0.07, "band_gap_with_spin_orbit_eV": 0.0, "magnetic_order": "none"}, "notes_on_the_results": {"notes": ["The remaining notes are on the crystal's structure and ground state.", "Spin–orbit coupling takes the ground state's density of states at the Fermi level from 0.00 to 0.91 per eV per atom."]}, "run_times": {"this_property": ["HSE06 single point with band energies, 2 runs (9 atoms, 75 k-points): 12 s (bands at 7 k-points) and 35 s (bands at 8 k-points) on 16 vCPUs.", "HSE06 single point (9 atoms, 75 k-points): 8 s on 16 vCPUs (AMD EPYC).", "HSE06+SOC single point with band energies, 2 runs (9 atoms, 75 k-points): 1.7 min (bands at 7 k-points) and 1.9 min (bands at 2 k-points) on 32 vCPUs (Intel Xeon).", "Together these used 2.1 vCPU-hours."]}}